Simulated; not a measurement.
{"formula": "Ag2AuBi", "space_group": "Cmcm", "property": "orbital make-up of the electronic states", "method": {"name": "r²SCAN, with Löwdin's projections of the states", "program": "our DFT code", "known_error": "In our tests on 61 crystals, our DFT code and VASP agreed within 0.05 eV on a centre and 1 point on a share nine times in ten, but another choice of orbitals often changes a share by 10 to 60% of itself, and typically moves a centre by 0.1 eV, or by 0.3 for an early metal's d and 0.7 for a metal's p."}, "notes": ["Our DFT code projects the states on free atoms' orbitals, made orthogonal by Löwdin's method, and our own script averages over energy, so counts and shares are approximate.", "A shell's centre is the mean energy of the middle 80% of its filled states, over all its element's atoms, and its marks are the means around their 10% and 90% points. Its count includes its share of the bonds, so a formally empty shell has one too.", "Energies are from the Fermi level, and states are counted down to −12 eV, or −17 for Bi 6s and Bi 6p. A shell may have gaps between its marks, so its centre is a mean and needn't be a level. Weight in a distant band can pull a mark far out, and the centre too.", "Densities of states are of both spins, and are converged to about 5%, except beside narrow peaks and in dips. Those at the Fermi level are averaged over about 0.1 eV, so beside a steep edge they take in its tail.", "These states are calculated without spin–orbit coupling, which would split Au 5d and Bi 6p."], "caution": "Some of these results are doubtful; see the notes after them.", "structure": {"cell": {"a": 3.369, "b": 11.188, "c": 8.927}, "sites": [["Ag", "8f", 0, 0.1381, 0.0174], ["Au", "4c", 0, 0.7219, 0.25], ["Bi", "4c", 0, 0.4594, 0.25]], "relaxed_in": "r²SCAN", "starting_structure": "a calculated one from the Alexandria database"}, "values": {"filled_shells": {"Ag 4d": {"electrons_per_atom": 9.9, "centre_eV": -4.79, "lower_mark_eV": -5.9, "upper_mark_eV": -3.5}, "Au 5d": {"electrons_per_atom": 9.7, "centre_eV": -4.51, "lower_mark_eV": -6.0, "upper_mark_eV": -3.0}, "Bi 6s": {"electrons_per_atom": 1.9, "centre_eV": -11.09, "lower_mark_eV": -12.5, "upper_mark_eV": -4.0}, "Bi 6p": {"electrons_per_atom": 3.5, "centre_eV": -3.44, "lower_mark_eV": -6.5, "upper_mark_eV": -0.7}}, "states_at_the_fermi_level_per_eV_per_atom": 0.28, "mean_states_per_eV_per_atom_in_ranges_from_the_fermi_level": {"−1.5 to 0 eV": 0.3, "−0.3 to 0 eV": 0.26, "0 to 0.3 eV": 0.29, "0 to 1.5 eV": 0.32}, "shares_at_the_fermi_level_percent": {"Bi 6p": 45, "Ag 4d": 7, "Au 5d": 6, "Bi 6s": 2, "the rest": 40}, "states_at_the_fermi_level_per_eV_per_atom_of_its_element": {"Ag 4d": 0.038, "Au 5d": 0.062, "Bi 6s": 0.027, "Bi 6p": 0.5}}, "ground_state": {"method": "r²SCAN", "program": "our DFT code", "energy_above_hull_meV_per_atom": 124, "magnetic_order": "none"}, "notes_on_the_results": {"notes": ["Within 1.5 eV of the Fermi level the density of states, per eV and atom and averaged over about 0.1 eV, is highest (0.39) at −1.05 eV. Within 1.5 eV of the Fermi level it is lowest (0.25) at −0.20 eV.", "The rest of the states lies in shells that aren't named, such as most elements' outer s, or in no orbital, as between the atoms. At the Fermi level it is so large that the named shells are a poor description. Most metals' empty p shells aren't projected on, so their neighbours' counts and shares take in part of that weight."]}, "run_times": {"this_property": ["Our DFT code, r²SCAN single point with density of states (8 atoms, 484 k-points, 3,200-point k-mesh for the density of states): 37 s on 16 vCPUs (AMD EPYC)."]}}